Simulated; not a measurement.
{"formula": "La2CoO5", "space_group": "P1", "property": "orbital make-up of the electronic states", "method": {"name": "r²SCAN+U (U = 2.3 eV on Co), with Löwdin's projections of the states", "program": "our DFT code", "known_error": "In our tests on eleven compounds of Cr to Ni, VASP's U, which acts on other orbitals than our DFT code's, gave the d states 1 to 9 points more of the valence edge, in one made the lowest empty state another band's, and moved the d states' centre up by up to 0.4 eV and the anion's p down by up to 0.6 in the five where those were compared, while another choice of orbitals often changes a share by 10 to 60% of itself."}, "notes": ["Our DFT code projects the states on free atoms' orbitals, made orthogonal by Löwdin's method, and our own script averages over energy, so counts and shares are approximate.", "A shell's centre is the mean energy of the middle 80% of its filled states, over all its element's atoms, and its marks are the means around their 10% and 90% points. Its count includes its share of the bonds, so a formally empty shell has one too.", "What a shell has below the lowest energy that is counted, as in the 2s bands of N, O and F, is left out, so its count can be short.", "Energies are from the valence-band top, and states are counted down to −12 eV. A shell may have gaps between its marks, so its centre is a mean and needn't be a level. Weight in a distant band can pull a mark far out, and the centre too.", "The U lowers the filled states of the shell that it acts on and raises the empty ones, so these figures depend on its size.", "The shares of the highest filled and the lowest empty state are means over any states that are degenerate with them. Those within 0.3 eV can differ, since a flatter band nearby can outweigh that state.", "The rest of the states lies in shells that aren't named, such as most elements' outer s, or in no orbital, as between the atoms. Most metals' empty p shells aren't projected on, so their neighbours' counts and shares take in part of that weight.", "The d shell of La is wide enough to take in part of the neighbours' states, so its weight in the filled states can be too high.", "The f shell of La is empty in the free atom, so its count is mixed in from other states, and its weight in the filled states depends much on the projection.", "The remaining notes are on the crystal's structure and ground state.", "In our tests on oxides, the gap in r²SCAN with a U missed measured ones by 0.5 eV on average, and was about as often too wide as too narrow.", "r²SCAN+U can choose the wrong magnetic order, or give one to a crystal that really has none."], "caution": "The crystal's structure or ground state is in some doubt; see the notes after the results.", "values": {"filled_shells": {"La 5d": {"electrons_per_atom": 1.1, "centre_eV": -2.38, "lower_mark_eV": -4.2, "upper_mark_eV": -1.0}, "La 4f": {"electrons_per_atom": 0.2, "centre_eV": -1.38, "lower_mark_eV": -3.2, "upper_mark_eV": -0.5}, "Co 3d": {"electrons_per_atom": 6.8, "centre_eV": -4.45, "lower_mark_eV": -6.4, "upper_mark_eV": -1.0}, "O 2p": {"electrons_per_atom": 4.8, "centre_eV": -1.99, "lower_mark_eV": -4.2, "upper_mark_eV": -0.6}}, "shares_within_0.3_eV_of_the_valence_band_top_percent": {"O 2p": 66, "Co 3d": 27, "La 5d": 2, "La 4f": 2, "the rest": 3}, "shares_within_0.3_eV_of_the_conduction_band_bottom_percent": {"O 2p": 60, "Co 3d": 31, "La 5d": 3, "La 4f": 1, "the rest": 5}, "shares_of_the_highest_filled_state_percent": {"O 2p": 69, "Co 3d": 24, "La 4f": 2, "La 5d": 2, "the rest": 3}, "shares_of_the_lowest_empty_state_percent": {"O 2p": 57, "Co 3d": 32, "La 5d": 4, "La 4f": 1, "the rest": 6}}, "structure": {"cell": {"a": 4.068, "b": 10.886, "c": 11.041, "alpha": 90.03, "beta": 90.58, "gamma": 90.44}, "sites": [["La", "1a", 0, 0, 0], ["La", "1a", -0.0032, 0.5627, 0.2787], ["La", "1a", 0.0072, 0.063, 0.6483], ["La", "1a", 0.4865, 0.29, 0.1481], ["La", "1a", 0.5008, 0.8532, 0.4268], ["La", "1a", 0.5015, 0.79, 0.7785], ["La", "1a", 0.5062, 0.3529, 0.5001], ["La", "1a", 0.9888, 0.5, 0.9266], ["Co", "1a", 0.4422, 0.7173, 0.0768], ["Co", "1a", 0.5538, 0.2176, 0.8501], ["Co", "1a", 0.9446, 0.6356, 0.5766], ["Co", "1a", 0.9481, 0.1359, 0.3498], ["O", "1a", 0.0055, 0.902, 0.8087], ["O", "1a", 0.0066, 0.9811, 0.4148], ["O", "1a", 0.0057, 0.2209, 0.4881], ["O", "1a", 0.0102, 0.4814, 0.5123], ["O", "1a", 0.0184, 0.6646, 0.0823], ["O", "1a", 0.4805, 0.3713, 0.9139], ["O", "1a", 0.4898, 0.7225, 0.2344], ["O", "1a", 0.4913, 0.6322, 0.9385], ["O", "1a", 0.4941, 0.4504, 0.3086], ["O", "1a", 0.499, 0.1324, 0.9881], ["O", "1a", 0.5029, 0.9509, 0.6183], ["O", "1a", 0.5069, 0.2235, 0.6925], ["O", "1a", 0.5076, 0.8718, 0.0124], ["O", "1a", 0.523, 0.6886, 0.582], ["O", "1a", 0.5241, 0.1878, 0.3443], ["O", "1a", 0.9731, 0.1639, 0.8445], ["O", "1a", 0.9897, 0.6299, 0.7342], ["O", "1a", 0.9866, 0.4022, 0.1179], ["O", "1a", 0.9898, 0.1304, 0.1924], ["O", "1a", 0.9977, 0.7207, 0.4385]], "relaxed_in": "r²SCAN+U (U = 2.3 eV on Co)", "starting_structure": "a calculated one from the Alexandria database"}, "ground_state": {"method": "r²SCAN+U", "program": "our DFT code", "energy_above_hull_meV_per_atom": 92, "magnetic_order": "antiferromagnetic", "kind_of_order_is_decided_in_this_method": false}, "notes_on_the_results": {"notes": ["The remaining notes are on the crystal's structure and ground state.", "Started from a learned potential's guess instead, DFT relaxes the crystal into another form, with space group P1 and 15.28 Å³ per atom, which is 4 meV per atom lower.", "The magnetic order is undecided, since the lowest states are too close to rank with confidence.", "The electrons with a U may settle in several states, and this is the lowest that a search found in this cell."]}, "run_times": {"this_property": ["Our DFT code, r²SCAN+U single point with density of states (64 atoms, 36 k-points, 175-point k-mesh for the density of states, spin-polarised): 49 min on 16 vCPUs (AMD EPYC)."]}}